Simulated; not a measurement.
{"formula": "La2InSi2", "space_group": "Pbam", "property": "orbital make-up of the electronic states", "method": {"name": "r²SCAN, with Löwdin's projections of the states", "program": "our DFT code", "known_error": "In our tests on 61 crystals, our DFT code and VASP agreed within 0.05 eV on a centre and 1 point on a share nine times in ten, but another choice of orbitals often changes a share by 10 to 60% of itself, and typically moves a centre by 0.1 eV, or by 0.3 for an early metal's d and 0.7 for a metal's p."}, "notes": ["Our DFT code projects the states on free atoms' orbitals, made orthogonal by Löwdin's method, and our own script averages over energy, so counts and shares are approximate.", "A shell's centre is the mean energy of the middle 80% of its filled states, over all its element's atoms, and its marks are the means around their 10% and 90% points. Its count includes its share of the bonds, so a formally empty shell has one too.", "Energies are from the Fermi level, and states are counted down to −12 eV, or −17 for La 5d, In 5s, In 5p and Si 3p. A shell may have gaps between its marks, so its centre is a mean and needn't be a level. Weight in a distant band can pull a mark far out, and the centre too.", "Densities of states are of both spins, and are converged to about 5%, except beside narrow peaks and in dips. Those at the Fermi level are averaged over about 0.1 eV, so beside a steep edge they take in its tail.", "The rest of the states lies in shells that aren't named, such as most elements' outer s, or in no orbital, as between the atoms. Most metals' empty p shells aren't projected on, so their neighbours' counts and shares take in part of that weight.", "The d shell of La is wide enough to take in part of the neighbours' states, so its weight in the filled states and at the Fermi level can be too high.", "The f shell of La is empty in the free atom, so its count is mixed in from other states, and its weight in the filled states and at the Fermi level depends much on the projection.", "These states are calculated without spin–orbit coupling, which would split In 5p."], "caution": "The crystal's structure or ground state is in some doubt; see the notes after the results.", "structure": {"cell": {"a": 7.708, "b": 14.991, "c": 4.438}, "sites": [["La", "4g", 0.1136, 0.2172, 0], ["La", "4g", 0.2497, 0.9651, 0], ["In", "4h", 0.0651, 0.6249, 0.5], ["Si", "4h", 0.0503, 0.0752, 0.5], ["Si", "4h", 0.1746, 0.8158, 0.5]], "relaxed_in": "r²SCAN", "starting_structure": "a calculated one from the Materials Project"}, "values": {"filled_shells": {"La 5d": {"electrons_per_atom": 2.2, "centre_eV": -2.2, "lower_mark_eV": -6.8, "upper_mark_eV": -0.4}, "La 4f": {"electrons_per_atom": 0.2, "centre_eV": -1.6, "lower_mark_eV": -4.8, "upper_mark_eV": -0.2}, "In 5s": {"electrons_per_atom": 1.3, "centre_eV": -5.21, "lower_mark_eV": -7.2, "upper_mark_eV": -1.4}, "In 5p": {"electrons_per_atom": 1.9, "centre_eV": -2.13, "lower_mark_eV": -5.9, "upper_mark_eV": -0.6}, "Si 3p": {"electrons_per_atom": 2.8, "centre_eV": -2.78, "lower_mark_eV": -6.6, "upper_mark_eV": -1.0}}, "states_at_the_fermi_level_per_eV_per_atom": 0.36, "mean_states_per_eV_per_atom_in_ranges_from_the_fermi_level": {"−1.5 to 0 eV": 0.59, "−0.3 to 0 eV": 0.44, "0 to 0.3 eV": 0.3, "0 to 1.5 eV": 0.65}, "shares_at_the_fermi_level_percent": {"La 5d": 50, "Si 3p": 15, "In 5p": 13, "La 4f": 8, "In 5s": 6, "the rest": 8}, "states_at_the_fermi_level_per_eV_per_atom_of_its_element": {"La 5d": 0.45, "La 4f": 0.069, "In 5s": 0.11, "In 5p": 0.23, "Si 3p": 0.14}}, "ground_state": {"method": "r²SCAN", "program": "our DFT code", "energy_above_hull_meV_per_atom": 0, "magnetic_order": "none"}, "notes_on_the_results": {"notes": ["Within 1.5 eV of the Fermi level the density of states, per eV and atom and averaged over about 0.1 eV, is highest (1.11) at the upper end of that range. Within 1.5 eV of the Fermi level it is lowest (0.29) at +0.20 eV.", "The remaining notes are on the crystal's structure and ground state.", "Learned potentials relaxed some other structures of this formula and put them higher, and DFT didn't calculate them, so one may still be lower."]}, "run_times": {"this_property": ["Our DFT code, r²SCAN single point with density of states (20 atoms, 120 k-points, 675-point k-mesh for the density of states): 60 s on 16 vCPUs (AMD EPYC)."]}}